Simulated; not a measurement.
{"formula": "Cu2ZnGeSe4", "space_group": "I-42m", "property": "relaxed structure and ground state", "method": {"name": "r²SCAN+rVV10", "program": "dft", "in_general": "The crystal is relaxed with density functional theory in a plane-wave PAW code, using r²SCAN+rVV10, with spin. That is r²SCAN, a meta-GGA functional, with the nonlocal rVV10 term for dispersion forces. DFT starts from a learned potential's guess (PET-MAD or PET-OMat) where that lies near the starting structure, and from the starting structure too where the guess goes far. A few collinear magnetic orders are tried wherever a moment survives, and the relaxation keeps the starting symmetry unless such an order lowers it. All this is at 0 K, for perfectly ordered crystals, without zero-point energy, spin–orbit coupling or a Hubbard U."}, "values": {"volume_Å3_per_atom": 21.46, "density_g_per_cm3": 5.62, "formation_energy_eV_per_atom": -0.42, "cohesive_energy_eV_per_atom": 3.52, "band_gap_eV": 0.11, "least_direct_gap_eV": 0.11, "magnetic_order": "none"}, "structure": {"cell": {"a": 5.551, "c": 11.144}, "sites": [["Cu", "4d", 0, 0.5, 0.25], ["Zn", "2a", 0, 0, 0], ["Ge", "2b", 0, 0, 0.5], ["Se", "8i", 0.2453, 0.2453, 0.3707]], "relaxed_in": "r²SCAN+rVV10", "starting_structure": "a calculated one from the Materials Project", "before_relaxation": {"space_group": "I-42m", "cell": {"a": 5.653, "c": 11.291}, "sites": [["Cu", "4d", 0, 0.5, 0.25], ["Zn", "2a", 0, 0, 0], ["Ge", "2b", 0, 0, 0.5], ["Se", "8i", 0.2456, 0.2456, 0.3699]]}}, "notes_on_the_results": {"notes": ["Relaxed Cu₂ZnGeSe₄: space group I-42m, 8 atoms in the primitive cell, 21.46 Å³ per atom, 5.62 g/cm³", "Neighbours: Cu has 4 Se at 2.38 Å [CuSe₄ tetrahedron]. Zn has 4 Se at 2.46 Å [ZnSe₄ tetrahedron]. Ge has 4 Se at 2.41 Å [GeSe₄ tetrahedron]. Se has 2 Cu at 2.38 Å, 1 Ge at 2.41 Å and 1 Zn at 2.46 Å. The shortest Cu–Cu distance is 3.93 Å, Zn–Ge 3.93 Å, Cu–Zn 3.93 Å and Cu–Ge 3.93 Å.", "Formation energy: −0.420 eV per atom, from fcc Cu (space group Fm-3m), hcp Zn (space group P6_3/mmc), Ge (space group Fd-3m) and trigonal Se (space group P3_121).", "Magnetism: no moments survive from a start with parallel spins.", "Band gap (r²SCAN+rVV10): 0.11 eV, direct, at Γ."]}, "run_times": {"this_calculation": ["r²SCAN+rVV10 single point, 5 runs (8 atoms): from 7 s (75 k-points, light settings) to 15 s (75 k-points, spin-polarised) on 4 vCPUs, summing to 54 s.", "r²SCAN+rVV10 relaxation (8 atoms, 245 k-points, 5 steps): 22 s on 16 vCPUs (Intel Xeon).", "r²SCAN+rVV10 single point with band energies, 3 runs (8 atoms, 147 k-points): from 9 s (bands at 3 k-points) to 20 s (bands at 90 k-points) on 4 vCPUs (AMD EPYC), summing to 42 s.", "Together these used 12 vCPU-minutes."]}}